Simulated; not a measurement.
{"material": "amorphous Hf₃₆Si₂₆Nb₂₃Y₁₅ oxide", "nominal_atomic_percent": {"Hf": 11.84, "Nb": 7.57, "O": 67.11, "Si": 8.55, "Y": 4.93}, "how_its_cells_were_made": "The learned potential PET-MAD-S 1.6 cooled 6 melts of about 99 atoms (starting temperature 4200 to 4500 K) at 93 to 99 K/ps, with its pressure corrected to DFT's, to 45% of their starting temperature, and then to 300 K in a few ps. VASP, in r²SCAN+rVV10 without spin, then relaxed each glass's atoms and volume at 0 K. Springs kept the hot anions from pairing. So fast a quench leaves more disorder than a real glass has, and the composition may really crystallise or unmix.", "cell": "Number 1 of 6. One cell's values scatter about the glass's.", "atoms_in_the_cell": {"Hf": 12, "Nb": 7, "O": 67, "Si": 9, "Y": 5}, "structure": {"method": "A learned potential's quench, last relaxed in r²SCAN+rVV10 by our DFT code.", "cubic_cell_side_angstrom": 10.92, "positions_angstrom": {"Hf": [[7.28, 8.51, 0.84], [4.71, 4.64, 4.43], [1.36, 4.06, 8.65], [6.21, 6.19, 7.36], [7.98, 5.97, 3.71], [1.16, 3.16, 1.41], [1.84, 2.95, 4.88], [8.07, 0.6, 4.57], [5.73, 9.84, 8.34], [7.98, 8.65, 6.23], [3.09, 8.29, 10.65], [9.88, 6.22, 7.15]], "Nb": [[6.57, 2.4, 7.16], [3.11, 9.9, 5.66], [4.4, 5.1, 10.55], [1.98, 0.27, 2.44], [0.94, 9.36, 7.99], [3.17, 1.47, 7.57], [5.0, 1.47, 4.39]], "O": [[5.24, 5.94, 9.03], [7.61, 1.79, 0.05], [5.98, 8.36, 7.03], [10.24, 6.78, 0.1], [9.21, 10.7, 6.11], [3.64, 6.06, 3.32], [4.79, 5.87, 6.04], [1.25, 1.82, 3.16], [9.05, 5.05, 5.62], [8.3, 2.45, 5.5], [5.65, 3.07, 5.43], [6.12, 0.98, 8.85], [1.55, 6.65, 1.56], [5.18, 0.81, 0.42], [4.48, 8.9, 9.52], [1.52, 9.53, 9.75], [7.09, 7.36, 2.47], [9.76, 6.56, 3.09], [10.32, 10.76, 8.56], [0.86, 5.49, 7.37], [8.79, 3.91, 3.37], [10.81, 3.14, 5.13], [2.99, 4.52, 1.16], [9.33, 0.43, 3.05], [2.4, 8.47, 7.17], [9.4, 5.28, 9.02], [6.57, 1.48, 3.29], [10.46, 2.3, 0.65], [3.64, 8.24, 5.0], [10.49, 9.05, 3.46], [6.38, 0.84, 5.95], [5.67, 9.5, 1.89], [4.73, 10.4, 4.68], [8.08, 7.0, 7.54], [8.92, 9.41, 1.29], [8.41, 1.66, 8.02], [10.59, 8.04, 7.78], [2.53, 1.14, 9.2], [1.03, 7.07, 4.6], [6.34, 4.81, 3.23], [4.24, 6.83, 0.47], [0.13, 2.58, 9.04], [7.84, 9.91, 7.93], [2.84, 4.5, 5.37], [6.83, 10.05, 10.36], [2.15, 1.56, 0.84], [7.0, 6.99, 5.13], [3.17, 1.31, 5.44], [1.81, 6.86, 9.92], [7.74, 7.08, 10.47], [3.19, 9.86, 1.09], [1.43, 4.42, 3.07], [0.72, 4.62, 10.76], [4.7, 2.53, 7.68], [3.17, 4.17, 9.41], [3.93, 2.92, 3.63], [9.6, 7.64, 5.46], [7.36, 9.6, 4.56], [1.57, 10.76, 6.78], [4.16, 10.62, 7.27], [0.41, 10.48, 1.49], [6.95, 4.18, 7.51], [1.89, 2.81, 7.06], [5.68, 4.05, 0.35], [8.5, 4.66, 0.42], [2.03, 10.22, 4.02], [3.98, 0.61, 2.66]], "Si": [[0.83, 6.23, 0.13], [8.99, 0.16, 7.69], [9.3, 3.59, 4.9], [9.96, 10.06, 2.33], [4.61, 10.64, 1.45], [6.53, 0.74, 10.41], [8.91, 5.98, 10.47], [10.54, 7.56, 4.08], [2.46, 5.51, 2.37]], "Y": [[7.22, 3.3, 1.8], [0.66, 0.74, 10.28], [2.54, 6.54, 5.97], [9.16, 3.06, 9.87], [5.61, 8.37, 3.94]]}}, "density": {"method": "The volume that VASP's r²SCAN+rVV10 gave after the learned potential's quench.", "known_error": "It was 4% from the measured density (root mean square) in 45 oxide glasses and dense films.", "g_per_cm3": 5.82}, "thermal_conductivity": {"method": "Calculated by the harmonic theory of Allen and Feldman, in r²SCAN+rVV10 without spin, by our plane-wave PAW DFT code. That relaxed the cell's atoms again at its volume, to 0.003 eV/Å, and found its force constants by perturbation theory, at 500 eV and Γ. They were interpolated to 4×4×4 wavevectors, with the long-ranged forces of the Born charges. A mode's diffusivity sums its couplings to the others by the heat flux, and we gave that sum's delta function a Gaussian's standard deviation of 1.2 meV, which is four spacings of the lower half of the modes. The modes have Bose–Einstein statistics, and the structure is frozen at every temperature. Anharmonicity, the long free paths of sound waves, any electrons' heat and a film's interfaces are left out.", "known_error": "It usually reads low, and it failed its check on films. For about 55 bulk oxide glasses at room temperature, it gave a median 0.8 of the measured value, and 0.65 to 1.1 for eight in ten. About a quarter of those were measured as diffusivities, which we multiplied by our own heat capacities. For 19 oxide and nitride films the median was 0.8 too, but that range was 0.5 to 1.6, and it predicted the changes between one laboratory's films no better than assuming none. In–Zn and In–Ga–Zn oxides read 0.45 to 0.75, and no oxide of Hf or Zr could be checked. Other temperatures are nearly unchecked, and the cold values can be much lower still, as Si₃N₄'s was at 100 K.", "at_300_k_w_per_m_k": 0.667, "along_x_y_and_z_at_300_k_w_per_m_k": [0.692, 0.673, 0.636], "by_temperature_w_per_m_k": {"100 K": 0.345, "150 K": 0.467, "200 K": 0.555, "250 K": 0.62, "300 K": 0.667, "400 K": 0.73, "500 K": 0.767, "600 K": 0.79}}, "dielectric_response": {"method": "Perturbation theory in r²SCAN+rVV10 by our DFT code, on a shifted 2×2×2 mesh, with the ions' part from the harmonic modes at Γ. One soft mode can dominate that part in a cell.", "known_error": "These weren't themselves checked against measurements. In 356 oxide cells both constants were a median 2% above those of a method in VASP, whose static constant erred by about 25% against measured oxides. That one was 1.6 to 1.8 times too high for five of nine films with much La or Zr, and only 0.4 to 0.6 of the four highest measured constants, those of Nb₂O₅, SrTa₂O₆, LaLuO₃ and a bismuth borate.", "electronic_dielectric_constant": 3.77, "static_dielectric_constant": 13.8, "mean_born_charges_e": {"Hf": 4.85, "Nb": 5.43, "O": -2.21, "Si": 3.5, "Y": 4.07}}, "run_times": ["r²SCAN+rVV10 relaxation, perturbation theory with a field and Allen–Feldman sums in our DFT code (100 atoms): 530 s on 16 vCPUs (AMD EPYC)."]}